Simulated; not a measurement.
{"formula": "NaGeP", "space_group": "R3m", "property": "relaxed structure and formation energy", "method": {"name": "r²SCAN+rVV10", "program": "dft"}, "notes": ["A learned potential took the relaxation's first steps, and DFT finished it. No distortion of lower symmetry was looked for, except any that an order of spins or orbitals brings, so the crystal may be unstable against one.", "The hull is built from a list of measured and predicted phases of these elements, in the same method. Most of those were relaxed by a learned potential and then loosely by DFT, which in a few left the potential's cell as it was.", "The formation energy is relative to bcc Na, diamond Ge and black P (measured enthalpies usually start from red P or else from white P, which lies higher)."], "caution": "Some of these results are doubtful; see the notes after them.", "values": {"formation_energy_eV_per_atom": -0.363, "energy_above_hull_meV_per_atom": 0, "cohesive_energy_eV_per_atom": 3.28, "band_gap_eV": 0.86, "gap_is_direct": false, "least_direct_gap_eV": 1.89, "density_g_per_cm3": 3.28, "volume_Å3_per_atom": 21.38, "magnetic_order": "none", "dimensions_of_bonding": 3, "is_polar": true, "nearest_neighbours_Å": {"Ge–P": 2.4, "Na–P": 2.99}, "neighbours": {"Na": "3 P at 2.99 Å [NaP₃, with angles of 75°; 1 more P at 3.50 Å]", "Ge": "3 P at 2.40 Å [GeP₃ trigonal pyramid]", "P": "3 Ge at 2.40 Å and 3 Na at 2.99 Å [PGe₃Na₃ trigonal prism]"}, "shortest_distances_of_other_pairs_Å": {"Na–Ge": 3.13, "Na–Na": 3.63, "Ge–Ge": 3.63}, "lowest_mixture_of_other_formulas": [{"formula": "Na2Ge3P3", "space_group": "C2/m", "share_of_atoms": 0.593, "formation_energy_eV_per_atom": -0.316, "structure_is_from": "OQMD"}, {"formula": "Na5GeP3", "space_group": "P2_1/c", "share_of_atoms": 0.333, "formation_energy_eV_per_atom": -0.482, "structure_is_from": "the Materials Project"}, {"formula": "Ge", "share_of_atoms": 0.074}], "energy_above_that_mixture_meV_per_atom": -15}, "structure": {"cell": {"a": 3.626, "c": 16.899}, "sites": [["Na", "3a", 0, 0, 0], ["Ge", "3a", 0, 0, 0.1955], ["P", "3a", 0, 0, 0.7929]], "relaxed_in": "r²SCAN+rVV10", "before_relaxation": {"source": "a calculated one from the Alexandria database", "space_group": "R3m", "cell": {"a": 3.658, "c": 17.216}, "sites": [["Na", "3a", 0, 0, 0], ["Ge", "3a", 0, 0, 0.1944], ["P", "3a", 0, 0, 0.792]]}}, "notes_on_the_results": {"notes": ["Through its 3 P, Na shares a face with 1 Ge, and corners with 6 Na (Na–P–Na 75°) and 6 Ge. Through its 3 P, Ge shares a face with 1 Na, and corners with 6 Na and 6 Ge (Ge–P–Ge 98°).", "The strongest bonds, judged by their lengths, form a three-dimensional network only if contacts that aren't among the listed neighbours are counted too, of which the shortest is Na–Ge at 3.13 Å.", "Another structure of this formula, one built by analogy with a form of NaSnP, in space group P6_3mc, lies 2 meV per atom above the crystal, which counts as a tie, and has nearly the same volume.", "The relaxed crystal is itself among the listed phases, one from OQMD.", "No moments survive from a start with parallel spins.", "The band gap is indirect, from a point near k = (0.08, 0.08, 1.5) to a point near k = (0.38, 0, 0.27). The least direct gap lies at a point near k = (0.32, 0, 0.88). Here k is in the reciprocal axes of the conventional cell.", "At its size, the gap in r²SCAN+rVV10 is typically 20 to 40% too narrow, by our tests, and can be under half the real one."], "on_the_method": {"known_error": "On compounds with a large volume per atom in our tests, it missed measured formation enthalpies by 0.06 eV per atom and volumes by 1.7% on average. Its competing phases and elements may have used any of our builds. Put on one zero, their energies agreed within 0.13 meV per atom in nine of ten, but about one magnetic run in fifty ended in another state."}}, "run_times": {"relaxation_and_ground_state": ["The learned potential PET-MAD, first guess at the structure, which DFT may not use (3 atoms): 14 s on 4 vCPUs (AMD EPYC).", "r²SCAN+rVV10 single point, 2 runs (3 atoms): 4 s (700 k-points) and 8 s (196 k-points, spin-polarised) on 4 vCPUs (AMD EPYC).", "r²SCAN+rVV10 relaxation (3 atoms, 196 k-points, 6 steps): 6 s on 4 vCPUs (AMD EPYC).", "r²SCAN+rVV10 single point with band energies, 3 runs (3 atoms, 432 k-points): from 5 s (bands at 22 k-points) to 7 s (bands at 56 k-points) on 4 vCPUs (AMD EPYC), summing to 18 s.", "Together these used 3.3 vCPU-minutes."]}}